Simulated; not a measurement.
{"reaction": "GeH3(OSiMe3) → GeH3 + OSiMe3", "what": "Loss of OSiMe3 from (trimethylsiloxy)germane as a radical, in the gas", "ligands": {"OSiMe3": "trimethylsiloxo"}, "about": "Each species is calculated as one uncharged molecule in vacuum, in its lowest form found, whatever its form in a real solid, liquid or vapour. Molecules are chosen to fill series, and some have never been made.", "series": ["Loss of OSiMe3 from MH3(OSiMe3) as a radical, in the gas", "Loss of X from GeH3X as a radical, in the gas", "Loss of OSiMe3 from Ge(OSiMe3)Z3 as a radical, in the gas"], "method": {"program": "The DFT code, in Gaussian basis sets, with all electrons and scalar relativity (X2C).", "structures": "Shapes, conformers and spins were searched with the learned potential OrbMol-v2. The lowest few of each spin were then relaxed in PBE0-D3(BJ), which also gave the harmonic vibrations. That used x2c-TZVPPall on C and H, and the energies' basis on other atoms.", "energies": "Single points on those structures, each with a search for lower electronic states, in x2c-TZVPPall (quadruple zeta from K on) with added diffuse functions, and with no counterpoise correction. Open shells are unrestricted, and so is a singlet where that lowers it. Each species has the spin that is lowest in ωB97M-V, which is the main method. ωB97M(2) is a double hybrid.", "CCSD(T)": "On restricted Hartree–Fock orbitals, in x2c-TZVPPall, plus MP2's change on going to x2c-QZVPPall with added diffuse functions. Hf to Hg instead have cc-pwCVTZ-PP and cc-pwCVQZ-PP, with core potentials. The valence is correlated, with any shells just under it, and the rest is frozen. It isn't extrapolated to a complete basis.", "thermal_terms": "An ideal gas at 1 bar, of rigid rotors with PBE0-D3(BJ)'s unscaled harmonic vibrations. The entropy of modes under about 100 cm⁻¹ is damped by Grimme's formula. Only one conformer counts, so entropies and free energies of floppy molecules are rough. All the methods share these terms, and the spin–orbit shift.", "charges_and_bond_orders": "Intrinsic charges and spin populations come from the DFT code's own form of intrinsic atomic orbitals, and bond orders are Wiberg–Mayer indices in similar orbitals.", "spin_orbit_coupling": "Only degenerate radicals' first-order lowering is counted, from their PBE0 orbitals, or for a free atom from the DFT code's built-in PBE atom."}, "check_against_measurements": "This reaction counts as unchecked, as the check had too few cases like it. On 36 measured main-group bond enthalpies (nearly all to H, halogens or alkyls, and none of them to Ga or In), ωB97M-V is off by a mean of 10 kJ/mol (3.1%), and passes the marks that were set beforehand.", "check_of_the_search": "Of 139 random reactions that were searched again, with 2.5 times the effort and other random starts, 0 of 263 species and 2 of 32 saddles came out over 4 kJ/mol lower. The largest fall in a barrier was 41 kJ/mol (13%). The reaction enthalpies moved by a mean of 0.1 kJ/mol (0.04%). That leaves out 1 whose repeat hadn't ended.", "products_less_reactants": {"enthalpy_at_298_K_kJ_per_mol": {"ωB97M-V": 426.0, "PBE0-D3(BJ)": 413.4, "r²SCAN-D4": 405.0, "ωB97M(2)": 437.9, "CCSD(T)": 439.0}, "agreement": "The 5 values agree on its sign. They span 34 kJ/mol, or 8% of ωB97M-V's.", "its_parts_kJ_per_mol": {"ωB97M-V electronic energy": 439.2, "spin–orbit shift": -0.7, "PBE0-D3(BJ) zero-point energy": -15.9, "heating to 298 K": 3.4}, "PBE0-D3(BJ)_entropy_at_298_K_J_per_mol_K": 161, "ωB97M-V_Gibbs_energy_at_1_bar_kJ_per_mol": {"298 K": 378, "500 K": 343, "700 K": 308}, "D3(BJ)_dispersion's_part_of_PBE0's_value_kJ_per_mol": 9.8}, "the_broken_bond_in_PBE0-D3(BJ)": {"ligand": "OSiMe3", "distances_Å": {"Ge–O": 1.764}, "bond_order": 0.79, "relaxed_force_constant_N_per_m": 390, "ligand's_intrinsic_charge_e": -0.44, "ligand's_Bader_charge_e": -0.65, "electronic_energy_to_part_the_unrelaxed_fragments_kJ_per_mol": 429, "their_relaxation_afterwards_kJ_per_mol": {"the rest": 0, "the ligand": -3}}, "ceilings_on_the_rate": {"method": "A rough ceiling, as no path was searched: the equilibrium constant, times the rate at which the two products would rejoin if every collision of hard spheres 5 Å across did so, and at most kT/h. A barrier to rejoining, a change of spin or the need to line up makes the real rate lower, perhaps by powers of ten. It's the forward rate alone, in the high-pressure limit, so a small molecule at a reactor's pressure can be far slower, and a surface far faster. The rates aren't checked against measurements, and an error of 10 kJ/mol changes one 8-fold at 300 °C. The methods share their entropies, whose error can be tenfold too, and isn't in the spread.", "200 °C": {"log10_of_the_rate_per_s": {"ωB97M-V": -28.6, "PBE0-D3(BJ)": -27.2, "r²SCAN-D4": -26.3, "ωB97M(2)": -29.9, "CCSD(T)": -30.1}, "spread_across_methods_in_powers_of_ten": 3.8, "in_ωB97M-V": {"set_by": "the products' parting", "ΔH_kJ_per_mol": 425, "log10_of_the_prefactor_of_exp(−ΔH/RT)_per_s": 18.3}}, "300 °C": {"log10_of_the_rate_per_s": {"ωB97M-V": -20.4, "PBE0-D3(BJ)": -19.2, "r²SCAN-D4": -18.5, "ωB97M(2)": -21.5, "CCSD(T)": -21.6}, "spread_across_methods_in_powers_of_ten": 3.1, "in_ωB97M-V": {"set_by": "the products' parting", "ΔH_kJ_per_mol": 425, "log10_of_the_prefactor_of_exp(−ΔH/RT)_per_s": 18.3}}, "400 °C": {"log10_of_the_rate_per_s": {"ωB97M-V": -14.6, "PBE0-D3(BJ)": -13.6, "r²SCAN-D4": -13.0, "ωB97M(2)": -15.5, "CCSD(T)": -15.6}, "spread_across_methods_in_powers_of_ten": 2.6, "in_ωB97M-V": {"set_by": "the products' parting", "ΔH_kJ_per_mol": 424, "log10_of_the_prefactor_of_exp(−ΔH/RT)_per_s": 18.3}}}, "species": [{"species": "GeH3(OSiMe3)", "name": "(trimethylsiloxy)germane", "formula": "C3H12GeOSi", "spin": "singlet", "starts_relaxed": {"by the learned potential": 24, "by DFT, until clearly higher": 3}, "in_PBE0-D3(BJ)": {"bonds_to_the_centre": [{"ligand": "H", "count": 3, "distances_Å": {"Ge–H": 1.532}, "bond_order": 0.93, "relaxed_force_constant_N_per_m": 264, "ligand's_intrinsic_charge_e": -0.12}, {"ligand": "OSiMe3", "count": 1, "distances_Å": {"Ge–O": 1.764}, "bond_order": 0.79, "relaxed_force_constant_N_per_m": 390, "ligand's_intrinsic_charge_e": -0.44}], "angles_degrees": {"H–Ge–H": [110, 111], "H–Ge–O": [106, 109]}, "centre's_charge_e": {"intrinsic": 0.75, "Bader": 1.7}, "dipole_moment_D": 0.77, "highest_filled_level_eV": -7.85, "orbital_gap_eV": 7.54, "zero_point_energy_kJ_per_mol": 363.8, "entropy_at_298_K_J_per_mol_K": 436, "strongest_harmonic_infrared_bands_[cm⁻¹,km/mol]": [[846, 349], [859, 269], [1010, 311], [1274, 128], [2139, 206]], "atoms_Å": "Ge 0.000 0.000 0.000; H -1.219 -0.898 -0.229; H 0.755 -0.405 1.260; H 0.915 -0.022 -1.226; C -3.314 2.019 -0.427; Si -1.561 2.656 -0.551; C -1.054 2.737 -2.350; C -1.419 4.335 0.244; O -0.544 1.656 0.274; H -3.410 1.025 -0.873; H -4.008 2.683 -0.948; H -3.632 1.951 0.615; H -1.123 1.757 -2.831; H -1.701 3.421 -2.906; H -0.026 3.089 -2.454; H -0.395 4.710 0.183; H -2.075 5.059 -0.246; H -1.697 4.289 1.300"}}, {"species": "GeH3", "name": "germanium trihydride", "formula": "H3Ge", "spin": "doublet", "⟨S²⟩_in_ωB97M-V": 0.751, "starts_relaxed": {"by the learned potential": 16, "by DFT, until clearly higher": 3}, "in_PBE0-D3(BJ)": {"bonds_to_the_centre": [{"ligand": "H", "count": 3, "distances_Å": {"Ge–H": 1.531}, "bond_order": 0.98, "relaxed_force_constant_N_per_m": 261, "ligand's_intrinsic_charge_e": -0.07}], "angles_degrees": {"H–Ge–H": [111]}, "centre's_charge_e": {"intrinsic": 0.21, "Bader": 0.98}, "centre's_intrinsic_spin_population": 0.97, "dipole_moment_D": 0.02, "highest_filled_level_eV": -6.28, "orbital_gap_eV": 3.5, "zero_point_energy_kJ_per_mol": 52.6, "entropy_at_298_K_J_per_mol_K": 230, "strongest_harmonic_infrared_bands_[cm⁻¹,km/mol]": [[697, 41], [858, 100], [2096, 14], [2142, 283]], "atoms_Å": "Ge 0.000 0.000 0.000; H -1.111 -0.764 -0.724; H 1.319 -0.076 -0.774; H -0.406 1.453 0.260"}}, {"species": "OSiMe3", "name": "trimethylsiloxyl radical", "formula": "C3H9OSi", "smiles": "C[Si](C)(C)[O]", "spin": "doublet", "⟨S²⟩_in_ωB97M-V": 0.754}], "run_times": ["search over shapes, conformers and spins, with the learned potential OrbMol-v2, 3 runs (4 to 18 atoms): 13 to 79 s each on 4 vCPUs (AMD EPYC, Intel Xeon).", "PBE0-D3(BJ) relaxations and vibrations, in the DFT code (18 atoms): 275 s on 8 vCPUs (AMD EPYC).", "single points in four functionals, with PBE0's charges and bond orders, in the DFT code (18 atoms): 115 s on 8 vCPUs (AMD EPYC).", "PBE0-D3(BJ) relaxations and vibrations, in the DFT code, 2 runs (4 to 14 atoms): 29 to 65 s each on 4 vCPUs (AMD EPYC).", "single points in four functionals, with PBE0's charges and bond orders, in the DFT code, 2 runs (4 to 14 atoms): 13 to 90 s each on 4 vCPUs (AMD EPYC).", "CCSD(T) in a triple-zeta basis, and MP2 in a quadruple-zeta one, in the DFT code, 2 runs (14 to 18 atoms): 172 to 236 s each on 16 vCPUs (AMD EPYC).", "CCSD(T) in a triple-zeta basis, and MP2 in a quadruple-zeta one, in the DFT code (4 atoms): 5 s on 4 vCPUs (AMD EPYC).", "PBE0-D3(BJ) single points of the two unrelaxed fragments, in the DFT code (14 atoms): 19 s on 4 vCPUs (AMD EPYC)."]}